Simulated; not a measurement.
{"formula": "Ba3Sc2WO9", "space_group": "P-3m1", "property": "electric field gradients and quadrupole couplings", "method": {"name": "r²SCAN", "program": "dft", "known_error": "In our tests on 74 crystals, 83 quadrupole couplings of various elements lay typically 10% from the measured ones, and within 25% four times in five, though small ones can be far off."}, "notes": ["The gradients are for atoms at rest. Vzz is the tensor's principal value of largest size. A coupling is the size of eQVzz/h, for the isotope's tabulated quadrupole moment Q (Stone, IAEA, INDC(NDS)-0833, 2021). A site's number counts its element's sites in the structure's order.", "Spin–orbit coupling is left out, which can move the gradients at and beside W. In our tests it moved some heavy elements' by next to nothing, and Bi's in Bi₂Se₃ by over half.", "We haven't compared a gradient at W with measurement, so the known error doesn't cover it.", "The remaining notes are on the crystal's structure and ground state.", "The gap in r²SCAN is typically 20 to 30% too narrow, by our tests."], "values": {"sites": {"Ba1": {"Vzz_1e21_V_per_m2": 4.24, "asymmetry": 0.0, "isotope": "137Ba", "quadrupole_coupling_size_MHz": 24.2, "highest_NQR_line_MHz": 12.1}, "Ba2": {"Vzz_1e21_V_per_m2": -1.84, "asymmetry": 0.0, "isotope": "137Ba", "quadrupole_coupling_size_MHz": 10.5, "highest_NQR_line_MHz": 5.26}, "Sc": {"Vzz_1e21_V_per_m2": 0.25, "asymmetry": 0.0, "Vzz_axis": "along c", "isotope": "45Sc", "quadrupole_coupling_size_MHz": 1.35, "highest_NQR_line_MHz": 0.288}, "W": {"Vzz_1e21_V_per_m2": 2.39, "asymmetry": 0.0}, "O1": {"Vzz_1e21_V_per_m2": -1.04, "asymmetry": 0.35, "isotope": "17O", "quadrupole_coupling_size_MHz": 0.641, "highest_NQR_line_MHz": 0.188}, "O2": {"Vzz_1e21_V_per_m2": 1.24, "asymmetry": 0.04, "isotope": "17O", "quadrupole_coupling_size_MHz": 0.77, "highest_NQR_line_MHz": 0.231}}}, "structure": {"cell": {"a": 5.823, "c": 7.149}, "sites": [["Ba", "1a", 0, 0, 0], ["Ba", "2d", "1/3", "2/3", 0.3243], ["Sc", "2d", "1/3", "2/3", 0.8431], ["W", "1b", 0, 0, 0.5], ["O", "3e", 0.5, 0, 0], ["O", "6i", 0.157, 0.843, 0.6546]], "relaxed_in": "r²SCAN", "starting_structure": "a calculated one, made by putting other elements into a structure from the Materials Project or the Crystallography Open Database and relaxing it with the learned potential PET-OMat"}, "ground_state": {"method": "r²SCAN", "program": "dft", "energy_above_hull_meV_per_atom": 0, "magnetic_order": "none"}, "run_times": {"this_property": ["r²SCAN single point with electric field gradients (15 atoms, 243 k-points): 11 s on 4 vCPUs (AMD EPYC)."]}}